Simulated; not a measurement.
{"formula": "InI", "space_group": "Cmcm", "property": "spin–orbit splittings at the band edges", "method": {"name": "r²SCAN with spin–orbit coupling", "program": "dft", "known_error": "In our tests on 11 semiconductors with no atom heavier than tellurium, r²SCAN's split-off energies were typically 5% under the measured ones (in Carrier and Wei, arXiv:cond-mat/0403409), while its gaps are usually too narrow, and its spin splittings have had only one test against measurement (Sakano et al., arXiv:1205.3005)."}, "notes": ["The bands, and so the gap, were made self-consistent with spin–orbit coupling, with no atom moved.", "The crystal has an inversion, which with time reversal keeps every level twofold, so no band's spins are split.", "Coordinates of k are in the reciprocal axes of the conventional cell.", "The remaining notes are on the crystal's structure and ground state.", "The gap of a halide in r²SCAN+rVV10 is typically 25 to 35% too narrow, by our tests."], "caution": "The crystal's structure or ground state is in some doubt; see the notes after the results.", "values": {"r²SCAN_gap_without_the_coupling_eV": 1.27, "r²SCAN_gap_with_the_coupling_eV": 1.22, "valence_top_at": "near k = (0.57, 0.01, 0)", "conduction_bottom_at": "near k = (0, 1, 0.31)", "valence_spin_splitting_meV": 0, "valence_spin_splitting_coefficient_α_eV_Å": 0, "conduction_spin_splitting_meV": 0, "conduction_spin_splitting_coefficient_α_eV_Å": 0}, "structure": {"cell": {"a": 4.83, "b": 12.651, "c": 4.713}, "sites": [["In", "4c", 0, 0.0995, 0.25], ["I", "4c", 0, 0.353, 0.25]], "relaxed_in": "r²SCAN+rVV10", "starting_structure": "a measured one from the Crystallography Open Database"}, "ground_state": {"method": "r²SCAN+rVV10", "program": "dft", "energy_above_hull_meV_per_atom": 0, "magnetic_order": "none"}, "notes_on_the_results": {"notes": ["Without the coupling, neither edge is a threefold level that lies clear of the other bands, so no split-off energy is given.", "The remaining notes are on the crystal's structure and ground state.", "Learned potentials relaxed some other structures of this formula and put them higher, and DFT didn't calculate them, so one may still be lower."]}, "run_times": {"this_property": ["r²SCAN single point, 2 runs (4 atoms): 3 s (75 k-points) and 11 s (256 k-points) on 4 vCPUs (AMD EPYC).", "r²SCAN single point with band energies, 3 runs (4 atoms, 75 k-points): from 5 s (bands at 21 k-points) to 9 s (bands at 98 k-points) on 4 vCPUs (AMD EPYC), summing to 20 s.", "r²SCAN+SOC single point with band energies (4 atoms, 75 k-points, with a search for the band edges over many further k-points): 6 s on 16 vCPUs (AMD EPYC).", "Together these used 3.9 vCPU-minutes."]}}